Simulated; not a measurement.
{"formula": "KPO3", "space_group": "P2_1/c", "property": "point defect", "of": {"defect": "C on O's site", "site": ["O", "4e", 0.1614, 0.045, 0.1437]}, "method": {"name": "HSE06 supercell at one k-point, with the atoms held where r²SCAN left them after a search in PBEsol, and corrected for its size", "program": "VASP 6.6.1, with our DFT code for the band gap and the permittivities, and pydefect 0.10.1 for the correction"}, "notes": ["Only the nearest neighbours are listed, so longer bonds may be left out.", "The remaining notes are on the crystal's structure and ground state.", "The gap in r²SCAN is typically 20 to 30% too narrow, by our tests."], "caution": "Some of these results are doubtful; see the notes after them.", "values": {"host_band_gap_eV": 7.04, "stable_charges": [2, 0, -1, -2], "transition_levels": [{"charges": "+2/0", "above_valence_band_eV": 2.31, "below_conduction_band_eV": 4.73}, {"charges": "0/-1", "above_valence_band_eV": 3.17, "below_conduction_band_eV": 3.87}, {"charges": "-1/-2", "above_valence_band_eV": 5.63, "below_conduction_band_eV": 1.41}]}, "structure": {"cell": {"a": 7.371, "b": 11.976, "c": 11.913, "beta": 114.96}, "sites": [["K", "4e", 0.0746, 0.1425, 0.4198], ["K", "4e", 0.2282, 0.082, 0.8784], ["K", "4e", 0.3056, 0.744, 0.9002], ["P", "4e", 0.2495, 0.171, 0.1769], ["P", "4e", 0.2825, 0.5715, 0.6541], ["P", "4e", 0.3914, 0.5549, 0.1638], ["O", "4e", 0.1037, 0.2379, 0.2045], ["O", "4e", 0.1526, 0.6617, 0.6644], ["O", "4e", 0.1614, 0.045, 0.1437], ["O", "4e", 0.2727, 0.5484, 0.0278], ["O", "4e", 0.2846, 0.5737, 0.2439], ["O", "4e", 0.3175, 0.2096, 0.0824], ["O", "4e", 0.36, 0.5768, 0.5576], ["O", "4e", 0.439, 0.1505, 0.3094], ["O", "4e", 0.4678, 0.5553, 0.79]], "relaxed_in": "r²SCAN", "starting_structure": "a measured one from the Crystallography Open Database"}, "ground_state": {"method": "r²SCAN", "program": "our DFT code", "energy_above_hull_meV_per_atom": 0, "magnetic_order": "none"}, "notes_on_the_results": {"notes": ["Charges from +2 to −2 were calculated, in a supercell of 120 atoms whose images lie 11.9 Å apart. There, at one mean-value k-point, away from Γ, VASP relaxed 18 defect structures with PBEsol, and then, with r²SCAN, the best at each charge that the defect held. A relaxation stops, often at its first step in the second functional, once it is predicted to gain under 4 meV more in the first or 8 meV in the second, and that gain is counted. One that runs out of steps may have up to 50 meV left. The size correction (after Kumagai and Oba) uses a static permittivity of 4.8 to 5.5 by axis. Of three sites it is on the one that is lowest at a charge of −2, by 2.92 and 3.18 eV in PBEsol. Its other charges were started only there, and on another site its levels may differ. Of the nine sites that O has, only three were calculated.", "VASP then ran HSE06 on five of the defect's structures and on the perfect cell, with the atoms held. Those are the states that were stable in r²SCAN or might become so, and the hybrid hasn't tested any other charge. The valence-band top is the perfect cell's highest level, moved by r²SCAN's step from its k-point to the true top, and the gap of 7.0 eV is HSE06's by our DFT code.", "As the Fermi level rises through the gap, the defect's charge goes from +2 to 0, then −1, then −2. (+2/0) lies 2.31 eV above the valence-band top and 4.73 eV below the conduction-band bottom. It takes more than one electron at once (negative U), and there the charge +1 lies 0.19 eV higher. (0/−1) lies 3.17 eV above the valence-band top and 3.87 eV below the conduction-band bottom. (−1/−2) lies 5.63 eV above the valence-band top and 1.41 eV below the conduction-band bottom.", "Counting from the valence-band top, the study from r²SCAN's energies, in the same gap, has (+2/0) at 2.16 eV; (0/−1) at 3.15 eV; (−1/−2) at 5.66 eV.", "At a charge of −2, it has 2 P at 1.67 Å, where O had 2 P at 1.63 Å, and lies 0.3 Å off the site. At a charge of −1, with one unpaired electron and 66% of the atoms' spin on one C, it has 2 P at 1.71 Å, where O had 2 P at 1.63 Å, and lies 0.3 Å off the site. At a charge of 0, it has 2 P at 1.71 to 1.75 Å, where O had 2 P at 1.63 Å, and lies 0.3 Å off the site. At a charge of +2, it has 2 O at 1.40 to 1.59 Å and 1 P at 1.76 Å, where O had 2 P at 1.63 Å (of which 1 P is now 1.87 Å away), and lies 0.5 Å off the site, and one O atom has moved 1.8 Å towards the defect's site.", "In the study in r²SCAN, the last electron at a charge of −2 is bound hardly more deeply, if at all, than one that traps itself in the perfect crystal, which gains 1.57 eV with its self-interaction avoided. So it may belong or pass to the host, and that charge may not be stable. HSE06 often makes so wide a gap too narrow, by a few tenths of an eV or, in the widest, by over 2 eV, so levels may lie further from one edge or both than is given, and one just inside the true gap may be missed.", "Another form of this crystal is 5 meV per atom lower, so this one may be unstable to a distortion that this supercell can't hold."], "on_the_method": {"known_error": "Only two deep acceptors' levels were checked, which were 0.06 and 0.13 eV deeper than measured."}}, "run_times": {"this_property": ["Our DFT code, r²SCAN single point (60 atoms, 12 k-points): 10 s on 16 vCPUs (Intel Xeon).", "Our DFT code, HSE06 single point with band energies (60 atoms, 6 k-points, bands at 1 k-point): 5.4 min on 32 vCPUs (AMD EPYC).", "Our DFT code, r²SCAN single point with band energies (60 atoms, 24 k-points, bands at 4 k-points): 31 s on 16 vCPUs (Intel Xeon).", "Our DFT code, r²SCAN DFPT Γ-point phonons, permittivity and Born charges with their ground state (60 atoms, 12 k-points, further k-points of its own for the field's response): 4.8 min on 16 vCPUs (Intel Xeon).", "pydefect, finite-size charge corrections, 22 runs: 2 to 4 s each on 4 vCPUs, summing to 60 s.", "Its runs, timed or not, include those on the perfect crystal, and the semilocal search for the defect's structures."]}}